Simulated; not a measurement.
{"subject": "Diffusion of Al along the Σ9 (114)[1-10] symmetric tilt boundary of W (bcc)", "series": ["Solutes and the host's own atoms diffusing along the Σ9 (114)[1-10] symmetric tilt boundary of W (bcc), in which the moving element changes", "Diffusion of Al along grain boundaries of W (bcc), in which the boundary changes", "Diffusion of Al along the Σ9 (114)[1-10] symmetric tilt boundary of metals, in which the host changes"], "method": "Plane-wave PAW r²SCAN, at a cutoff of 330 eV, with no spin–orbit coupling, zero-point energy, tunnelling or entropy. The periodic cell has 136 sites and one defect, 9.0 Å from its images. Its size is fixed, as are the atoms at its second boundary, 13.0 Å away. The perfect crystal's cell has 128 sites, and meshes that are about as dense. A learned potential proposed the defect's forms and the hops between them, some of several atoms at once, within about 4.5 Å of the boundary. An optimiser of ours then relaxed on r²SCAN's forces the forms that might be lowest, and the forms and saddles of the lowest routes, aiming at 0.03 eV/Å, on 4 k-points and with a Gaussian smearing of 0.25 eV. Those runs had no spin. It passed by those of the host's hops that the potential, corrected by the case's DFT results, put about 0.3 eV or more under their route's top. Hops in which atoms pass from site to site in a ring round the cell were left out. Each relaxed hop was traced from end to end, in steps that move no atom by more than about 1 Å, so a short one may have no points but its ends and its top. No frequencies were calculated. Each energy is a single point on 24 k-points, with a search for lower electronic states, extrapolated from a smearing of 0.15 eV. There the program solves a few k-points and interpolates to the rest, and the search's trials take a coarser mesh. The other methods are such single points on r²SCAN's deciding structures, on 24 k-points, scaled to their own volume of W: PBEsol (330 eV, lengths × 0.9952) and RPBE (330 eV, lengths × 1.0091). Lengths, charges and moments are r²SCAN's. A route is a chain of hops that carries Al on without end, at least partly along the named direction, and its migration barrier is its highest point over that defect's lowest form. A guest and its vacancy or extra atom travel together, within about half the cell's width, so routes on which they part are left out. Each activation energy counts from the lowest state in its own cell, so where the boundary binds the mover it can have a higher one than the crystal and still carry more. An activation energy adds the cost of forming that defect from the lowest state of Al in the same cell, with the host's atoms taken from or given to the perfect crystal.", "known_errors": "In random cases without a gap, a second search, twice as hard and on another potential, changed the easiest direction's value by 0.03 eV on average (2% of the mean value), and by over 0.1 eV in 4 of 32, and the other direction's by 0.02 eV on average (1% of the mean value), and by over 0.1 eV in 3 of 32. In tests, mostly of metals' grain boundaries, a new search in a cell of about twice the area changed the easiest direction's value by 0.15 eV on average (8% of the mean value), and by over 0.1 eV in 7 of 12, and the other direction's by 0.13 eV on average (6% of the mean value), and by over 0.1 eV in 3 of 11. One ordered boundary or interface at 0 K isn't a real one, which is more disordered and has many routes.", "lab_check": "This sort missed its lab check, of activation energies in metals. Differences between guests in one metal were off by 0.41 eV, or 148% of their measured size. Differences between metals' self-diffusion were off by 0.50 eV, or 54% of their measured size. Most guests' measurements are of the triple product, which includes segregation, and were compared with the route's top over the guest in the perfect crystal. The median of three of our higher-energy boundaries stood for a polycrystal. Each was taken in its easiest direction, though a real polycrystal needs the harder ones too.", "clean_boundary": {"method": "r²SCAN", "crystal": "bcc", "sigma": 9, "disorientation_deg": 38.94, "energy_J_m2": 2.654, "excess_volume_A": 0.35, "work_of_separation_J_m2": 5.47, "roomiest_hole_radius_A": 2.22, "roomiest_hole_radius_in_the_bulk_A": 1.77, "repeat_in_coincidence_cells": 1, "found_by": "A search of 4,197 trials on interatomic potentials, ranked by the learned PET-MAD, varied the grains' slide, the boundary's number of atoms and its repeat, at the crystal's composition. r²SCAN relaxed the lowest candidates, and this is the lowest of those that ended soundly, or the simplest that ties with it."}, "in_the_perfect_crystal": [{"defect": "Al on a site", "searched": {"PET-MAD": {"starts": 5, "forms": 1}, "r²SCAN": {"forms": 1}}, "forms": [{"form": "A", "Al": {"neighbours_A": {"W": [2.77, 2.77, 2.77, 2.77, 2.77, 2.77, 2.77, 2.77, 3.13, 3.13, 3.13, 3.13, 3.13, 3.13]}, "next_atom_beyond_those_A": 4.48, "Voronoi_volume_A3": 16.1, "from_the_nearest_W_site_A": 0.0, "Bader_charge_e": 1.59}, "over_the_lowest_form_eV": {"r²SCAN": 0.0}}], "lowest_form_over_the_lowest_state_of_Al_here_eV": {"r²SCAN": 0.0, "PBEsol": 0.0, "RPBE": 0.0}}, {"defect": "Al in place of W, with one W vacancy", "searched": {"PET-MAD": {"starts": 25, "forms": 6, "paths": 15}, "r²SCAN": {"forms": 2, "paths": 2, "further_tops_looked_at": 1}}, "forms": [{"form": "A", "Al": {"neighbours_A": {"W": [2.73, 2.73, 2.73, 2.8, 2.8, 2.8, 2.9, 3.03, 3.03, 3.03, 3.23, 3.23, 3.24]}, "next_atom_beyond_those_A": 4.32, "Voronoi_volume_A3": 17.9, "from_the_nearest_W_site_A": 0.16, "Bader_charge_e": 1.47}, "emptiest_W_site_before_it_was_emptied": {"neighbours_A": {"W": [2.74, 2.74, 2.74, 2.74, 2.74, 2.74, 2.74, 2.74, 3.17, 3.17, 3.17, 3.17, 3.17, 3.17]}, "next_atom_beyond_those_A": 4.48, "Voronoi_volume_A3": 15.9}, "nearest_atom_to_that_site_now_A": 2.58, "Al_to_that_A": 2.58, "over_the_lowest_form_eV": {"r²SCAN": 0.0}}, {"form": "B", "Al": {"neighbours_A": {"W": [2.76, 2.76, 2.76, 2.76, 2.77, 2.77, 2.77, 2.77, 3.12, 3.12, 3.12, 3.13, 3.14]}, "next_atom_beyond_those_A": 4.46, "Voronoi_volume_A3": 16.4, "from_the_nearest_W_site_A": 0.01, "Bader_charge_e": 1.46}, "emptiest_W_site_before_it_was_emptied": {"neighbours_A": {"W": [2.74, 2.74, 2.74, 2.74, 2.74, 2.74, 2.74, 2.74, 3.17, 3.17, 3.17, 3.17, 3.17, 3.17]}, "next_atom_beyond_those_A": 4.48, "Voronoi_volume_A3": 15.9}, "nearest_atom_to_that_site_now_A": 2.71, "Al_to_that_A": 3.16, "over_the_lowest_form_eV": {"r²SCAN": 0.46}}], "lowest_form_over_the_lowest_state_of_Al_here_eV": {"r²SCAN": 3.38, "PBEsol": 3.24, "RPBE": 3.02}, "main_hops": [{"hop": 1, "between_forms": ["A", "A"], "atoms_that_move_A": [["Al", 2.42]], "Al_at_the_top": {"neighbours_A": {"W": [2.66, 2.66, 2.66, 2.66, 2.66, 2.66]}, "next_atom_beyond_those_A": 3.41, "Voronoi_volume_A3": 19.5, "Bader_charge_e": 1.74}, "top_over_its_two_ends_eV": {"r²SCAN": [0.67, 0.67]}, "top_over_the_lowest_form_eV": {"r²SCAN": 0.67}}, {"hop": 2, "between_forms": ["A", "B"], "atoms_that_move_A": [["W", 2.69]], "W_at_the_top": {"neighbours_A": {"W": [2.65, 2.66, 2.68, 2.7, 2.7], "Al": [2.69]}, "next_atom_beyond_those_A": 3.28, "Voronoi_volume_A3": 19.5, "Bader_charge_e": -0.21}, "top_over_its_two_ends_eV": {"r²SCAN": [2.13, 1.67]}, "top_over_the_lowest_form_eV": {"r²SCAN": 2.13}}], "lowest_route_in_any_direction": {"hops_in_a_repeat": 5, "repeat_A": 2.74, "highest_hop": 2, "migration_barrier_eV": {"r²SCAN": 2.13, "PBEsol": 1.97, "RPBE": 1.9}}}, {"defect": "Al as an interstitial, or on a site beside an interstitial W atom", "not_calculated": "The learned potential put this defect's forms, and any routes that it found, over 1 eV above another's."}], "at_the_boundary": [{"defect": "Al on a site", "searched": {"PET-MAD": {"starts": 28, "forms": 12}, "r²SCAN": {"forms": 1}}, "forms": [{"form": "A", "Al": {"height_A": 0.06, "neighbours_A": {"W": [2.61, 2.62, 2.67, 2.67, 2.67, 2.68, 2.71, 2.93, 2.93, 3.0, 3.0]}, "next_atom_beyond_those_A": 4.28, "Voronoi_volume_A3": 15.2, "from_the_nearest_W_site_A": 0.03, "Bader_charge_e": 1.58}, "over_the_lowest_form_eV": {"r²SCAN": 0.0}}], "lowest_form_over_the_lowest_state_of_Al_here_eV": {"r²SCAN": 0.0, "PBEsol": 0.0, "RPBE": 0.0}}, {"defect": "Al in place of W, with one W vacancy", "searched": {"PET-MAD": {"starts": 282, "forms": 313, "paths": 652}, "r²SCAN": {"forms": 20, "paths": 12, "further_tops_looked_at": 14}}, "forms": [{"form": "A", "Al": {"height_A": 0.07, "neighbours_A": {"W": [2.61, 2.62, 2.65, 2.65, 2.66, 2.67, 2.72, 2.88, 2.92, 2.95, 2.95]}, "next_atom_beyond_those_A": 4.28, "Voronoi_volume_A3": 15.0, "from_the_nearest_W_site_A": 0.05, "Bader_charge_e": 1.6}, "emptiest_W_site_before_it_was_emptied": {"height_A": 1.31, "neighbours_A": {"W": [2.68, 2.68, 2.69, 2.69, 2.69, 2.69, 2.76, 3.11, 3.17, 3.2, 3.2, 3.46, 3.46]}, "next_atom_beyond_those_A": 4.25, "Voronoi_volume_A3": 16.9}, "nearest_atom_to_that_site_now_A": 1.5, "Al_to_that_A": 6.28, "host_atoms_well_off_their_sites": 1, "over_the_lowest_form_eV": {"r²SCAN": 0.0}}, {"form": "B", "Al": {"height_A": 0.06, "neighbours_A": {"W": [2.58, 2.6, 2.65, 2.66, 2.66, 2.67, 2.72, 2.88, 2.89, 2.99, 2.99]}, "next_atom_beyond_those_A": 4.25, "Voronoi_volume_A3": 14.9, "from_the_nearest_W_site_A": 0.07, "Bader_charge_e": 1.64}, "emptiest_W_site_before_it_was_emptied": {"height_A": 0.05, "neighbours_A": {"W": [2.59, 2.63, 2.68, 2.69, 2.69, 2.69, 2.69, 2.98, 3.01, 3.08, 3.08]}, "next_atom_beyond_those_A": 4.28, "Voronoi_volume_A3": 15.6}, "nearest_atom_to_that_site_now_A": 2.25, "Al_to_that_A": 5.19, "over_the_lowest_form_eV": {"r²SCAN": 0.29}}, {"form": "C", "Al": {"height_A": 1.13, "neighbours_A": {"W": [2.81, 2.81, 2.82, 2.9, 2.9, 2.96, 2.96, 2.96, 2.98]}, "next_atom_beyond_those_A": 3.45, "Voronoi_volume_A3": 20.4, "from_the_nearest_W_site_A": 1.24, "Bader_charge_e": 1.07}, "emptiest_W_site_before_it_was_emptied": {"height_A": 2.02, "neighbours_A": {"W": [2.59, 2.67, 2.68, 2.72, 2.72, 2.79, 3.11, 3.11, 3.15, 3.2, 3.2, 3.31, 3.31]}, "next_atom_beyond_those_A": 4.14, "Voronoi_volume_A3": 17.3}, "nearest_atom_to_that_site_now_A": 1.62, "Al_to_that_A": 1.62, "over_the_lowest_form_eV": {"r²SCAN": 0.4}}, {"form": "D", "Al": {"height_A": 0.03, "neighbours_A": {"W": [2.59, 2.64, 2.64, 2.64, 2.68, 2.68, 2.72, 2.85, 2.94, 2.99, 2.99]}, "next_atom_beyond_those_A": 4.26, "Voronoi_volume_A3": 15.0, "from_the_nearest_W_site_A": 0.07, "Bader_charge_e": 1.58}, "emptiest_W_site_before_it_was_emptied": {"height_A": 1.31, "neighbours_A": {"W": [2.68, 2.68, 2.69, 2.69, 2.69, 2.69, 2.76, 3.11, 3.17, 3.2, 3.2, 3.46, 3.46]}, "next_atom_beyond_those_A": 4.25, "Voronoi_volume_A3": 16.9}, "nearest_atom_to_that_site_now_A": 2.43, "Al_to_that_A": 4.41, "over_the_lowest_form_eV": {"r²SCAN": 0.59}}, {"form": "E", "Al": {"height_A": 1.42, "neighbours_A": {"W": [2.64, 2.64, 2.65, 2.71, 2.76, 2.78, 2.88, 2.94, 3.06, 3.14, 3.35, 3.36]}, "next_atom_beyond_those_A": 4.26, "Voronoi_volume_A3": 17.2, "from_the_nearest_W_site_A": 0.11, "Bader_charge_e": 1.43}, "emptiest_W_site_before_it_was_emptied": {"height_A": 0.05, "neighbours_A": {"W": [2.59, 2.63, 2.68, 2.69, 2.69, 2.69, 2.69, 2.98, 3.01, 3.08, 3.08]}, "next_atom_beyond_those_A": 4.28, "Voronoi_volume_A3": 15.6}, "nearest_atom_to_that_site_now_A": 2.29, "Al_to_that_A": 2.61, "over_the_lowest_form_eV": {"r²SCAN": 0.62}}, {"form": "F", "Al": {"height_A": 0.14, "neighbours_A": {"W": [2.59, 2.61, 2.61, 2.66, 2.67, 2.75, 2.79, 2.92, 2.97, 3.09]}, "next_atom_beyond_those_A": 4.11, "Voronoi_volume_A3": 16.6, "from_the_nearest_W_site_A": 0.14, "Bader_charge_e": 1.46}, "emptiest_W_site_before_it_was_emptied": {"height_A": 1.45, "neighbours_A": {"W": [2.68, 2.68, 2.69, 2.69, 2.7, 2.7, 2.76, 2.84, 3.11, 3.18, 3.18, 3.28, 3.28]}, "next_atom_beyond_those_A": 4.38, "Voronoi_volume_A3": 16.1}, "nearest_atom_to_that_site_now_A": 2.55, "Al_to_that_A": 2.58, "over_the_lowest_form_eV": {"r²SCAN": 0.68}}, {"form": "G", "Al": {"height_A": 1.99, "neighbours_A": {"W": [2.59, 2.66, 2.73, 2.76, 2.78, 2.84, 3.02, 3.05, 3.11, 3.13, 3.2, 3.2, 3.38]}, "next_atom_beyond_those_A": 4.09, "Voronoi_volume_A3": 17.3, "from_the_nearest_W_site_A": 0.05, "Bader_charge_e": 1.47}, "emptiest_W_site_before_it_was_emptied": {"height_A": 0.05, "neighbours_A": {"W": [2.59, 2.63, 2.68, 2.69, 2.69, 2.69, 2.69, 2.98, 3.01, 3.08, 3.08]}, "next_atom_beyond_those_A": 4.28, "Voronoi_volume_A3": 15.6}, "nearest_atom_to_that_site_now_A": 2.27, "Al_to_that_A": 4.37, "over_the_lowest_form_eV": {"r²SCAN": 0.99}}, {"form": "H", "Al": {"height_A": 2.01, "neighbours_A": {"W": [2.64, 2.68, 2.73, 2.75, 2.8, 2.81, 3.03, 3.1, 3.13, 3.16, 3.24, 3.32]}, "next_atom_beyond_those_A": 4.16, "Voronoi_volume_A3": 19.1, "from_the_nearest_W_site_A": 0.05, "Bader_charge_e": 1.36}, "emptiest_W_site_before_it_was_emptied": {"height_A": 0.35, "neighbours_A": {"W": [2.68, 2.84, 2.89, 2.89, 2.97, 3.08, 3.08, 3.17, 3.28, 3.28, 3.31, 3.31, 3.4, 3.41, 3.46, 3.46]}, "next_atom_beyond_those_A": 3.97, "Voronoi_volume_A3": 19.9}, "nearest_atom_to_that_site_now_A": 2.56, "Al_to_that_A": 3.32, "over_the_lowest_form_eV": {"r²SCAN": 1.49}}], "lowest_form_over_the_lowest_state_of_Al_here_eV": {"r²SCAN": 1.9, "PBEsol": 1.82, "RPBE": 1.75}, "main_hops": [{"hop": 1, "between_forms": ["E", "F"], "atoms_that_move_A": [["Al", 2.5]], "Al_at_the_top": {"height_A": 0.77, "neighbours_A": {"W": [2.46, 2.51, 2.57, 2.74, 2.77]}, "next_atom_beyond_those_A": 3.15, "Voronoi_volume_A3": 18.5, "Bader_charge_e": 1.44}, "top_over_its_two_ends_eV": {"r²SCAN": [0.94, 0.87]}, "top_over_the_lowest_form_eV": {"r²SCAN": 1.56}}, {"hop": 2, "between_forms": ["E", "one that isn't listed"], "atoms_that_move_A": [["W", 2.4]], "W_at_the_top": {"height_A": 0.54, "neighbours_A": {"Al": [2.49], "W": [2.54, 2.61, 2.78, 2.86, 3.03]}, "next_atom_beyond_those_A": 3.24, "Voronoi_volume_A3": 19.2, "Bader_charge_e": -0.4}, "top_over_the_lowest_form_eV": {"r²SCAN": 2.02}}, {"hop": 3, "between_forms": ["D", "B"], "atoms_that_move_A": [["W", 2.44]], "W_at_the_top": {"height_A": 0.65, "neighbours_A": {"W": [2.43, 2.5, 2.67, 2.71, 2.88, 3.0]}, "next_atom_beyond_those_A": 3.25, "Voronoi_volume_A3": 18.8, "Bader_charge_e": -0.11}, "top_over_its_two_ends_eV": {"r²SCAN": [1.44, 1.75]}, "top_over_the_lowest_form_eV": {"r²SCAN": 2.04}}, {"hop": 4, "between_forms": ["G", "C"], "atoms_that_move_A": [["W", 2.43], ["Al", 1.57]], "Al_at_the_top": {"height_A": 1.85, "neighbours_A": {"W": [2.61, 2.67, 2.86, 2.89, 2.98, 3.01, 3.02, 3.03, 3.04, 3.21, 3.34, 3.34, 3.34]}, "next_atom_beyond_those_A": 4.0, "Voronoi_volume_A3": 18.9, "Bader_charge_e": 1.34}, "top_over_its_two_ends_eV": {"r²SCAN": [1.44, 2.02]}, "top_over_the_lowest_form_eV": {"r²SCAN": 2.43}}, {"hop": 5, "between_forms": ["one that isn't listed", "one that isn't listed"], "atoms_that_move_A": [["W", 2.47]], "W_at_the_top": {"height_A": 0.61, "neighbours_A": {"W": [2.47, 2.53, 2.63, 2.66, 3.11], "Al": [2.89]}, "next_atom_beyond_those_A": 3.3, "Voronoi_volume_A3": 19.0, "Bader_charge_e": -0.28}, "top_over_the_lowest_form_eV": {"r²SCAN": 2.46}}, {"hop": 6, "between_forms": ["H", "G"], "atoms_that_move_A": [["W", 2.42]], "W_at_the_top": {"height_A": 0.08, "neighbours_A": {"W": [2.67, 2.68, 2.72, 2.72, 2.81, 2.82, 3.12, 3.2]}, "next_atom_beyond_those_A": 3.61, "Voronoi_volume_A3": 21.7, "Bader_charge_e": 0.06}, "top_over_its_two_ends_eV": {"r²SCAN": [0.99, 1.49]}, "top_over_the_lowest_form_eV": {"r²SCAN": 2.48}}], "lowest_route_along_[1-10]": {"hops_in_a_repeat": 12, "repeat_A": {"[1-10]": 4.48, "[22-1]": 0.0}, "highest_hop": 3, "migration_barrier_eV": {"r²SCAN": 2.04, "PBEsol": 1.97, "RPBE": 1.92}}, "lowest_route_along_[22-1]": {"hops_in_a_repeat": 15, "repeat_A": {"[1-10]": 2.24, "[22-1]": 4.75}, "highest_hop": 6, "migration_barrier_eV": {"r²SCAN": 2.48, "PBEsol": 2.41, "RPBE": 2.2}}}, {"defect": "Al as an interstitial, or on a site beside an interstitial W atom", "searched": {"PET-MAD": {"starts": 188, "forms": 99, "paths": 1035}, "r²SCAN": {"forms": 21, "paths": 9, "further_tops_looked_at": 67}}, "forms": [{"form": "A", "Al": {"height_A": 0.05, "neighbours_A": {"W": [2.47, 2.49, 2.5, 2.51, 2.53, 2.54, 2.74, 2.93]}, "next_atom_beyond_those_A": 3.41, "Voronoi_volume_A3": 14.8, "from_the_nearest_W_site_A": 1.67, "Bader_charge_e": 1.78}, "host_atoms_well_off_their_sites": 1, "over_the_lowest_form_eV": {"r²SCAN": 0.0}}, {"form": "B", "Al": {"height_A": 0.04, "neighbours_A": {"W": [2.47, 2.49, 2.5, 2.51, 2.53, 2.54, 2.73, 2.94]}, "next_atom_beyond_those_A": 3.38, "Voronoi_volume_A3": 14.8, "from_the_nearest_W_site_A": 1.66, "Bader_charge_e": 1.78}, "host_atoms_well_off_their_sites": 1, "over_the_lowest_form_eV": {"r²SCAN": 0.04}}, {"form": "C", "Al": {"height_A": 0.04, "neighbours_A": {"W": [2.48, 2.48, 2.5, 2.52, 2.53, 2.54, 2.73, 2.93]}, "next_atom_beyond_those_A": 3.39, "Voronoi_volume_A3": 14.8, "from_the_nearest_W_site_A": 1.65, "Bader_charge_e": 1.78}, "host_atoms_well_off_their_sites": 1, "over_the_lowest_form_eV": {"r²SCAN": 0.07}}, {"form": "D", "Al": {"height_A": 0.1, "neighbours_A": {"W": [2.48, 2.49, 2.49, 2.52, 2.53, 2.54, 2.73, 2.94]}, "next_atom_beyond_those_A": 3.41, "Voronoi_volume_A3": 14.9, "from_the_nearest_W_site_A": 1.64, "Bader_charge_e": 1.78}, "host_atoms_well_off_their_sites": 1, "over_the_lowest_form_eV": {"r²SCAN": 0.09}}, {"form": "E", "Al": {"height_A": 1.37, "neighbours_A": {"W": [2.34, 2.4, 2.55, 2.56, 2.61, 2.67, 2.8, 3.01, 3.02]}, "next_atom_beyond_those_A": 3.35, "Voronoi_volume_A3": 14.7, "from_the_nearest_W_site_A": 1.02, "Bader_charge_e": 1.68}, "W_atom_farthest_off_a_site": {"height_A": 0.96, "neighbours_A": {"Al": [2.34], "W": [2.53, 2.59, 2.61, 2.72, 2.79, 2.85]}, "next_atom_beyond_those_A": 3.14, "Voronoi_volume_A3": 15.9, "from_the_nearest_W_site_A": 1.31}, "Al_to_that_A": 2.34, "host_atoms_well_off_their_sites": 1, "over_the_lowest_form_eV": {"r²SCAN": 0.95}}, {"form": "F", "Al": {"height_A": 1.65, "neighbours_A": {"W": [2.48, 2.51, 2.7, 2.71, 2.72, 2.75, 2.75, 2.91, 2.93, 2.93, 2.97, 3.01]}, "next_atom_beyond_those_A": 3.81, "Voronoi_volume_A3": 14.8, "from_the_nearest_W_site_A": 0.39, "Bader_charge_e": 1.78}, "W_atom_farthest_off_a_site": {"height_A": 0.2, "neighbours_A": {"Al": [2.48], "W": [2.49, 2.59, 2.68, 2.72, 2.72, 2.84, 2.94, 2.94]}, "next_atom_beyond_those_A": 3.34, "Voronoi_volume_A3": 15.7, "from_the_nearest_W_site_A": 1.65}, "Al_to_that_A": 2.48, "host_atoms_well_off_their_sites": 2, "over_the_lowest_form_eV": {"r²SCAN": 1.16}}, {"form": "G", "Al": {"height_A": 1.33, "neighbours_A": {"W": [2.5, 2.65, 2.69, 2.72, 2.75, 2.76, 2.8, 2.89, 3.08, 3.14, 3.14]}, "next_atom_beyond_those_A": 3.63, "Voronoi_volume_A3": 16.1, "from_the_nearest_W_site_A": 0.5, "Bader_charge_e": 1.4}, "W_atom_farthest_off_a_site": {"height_A": 1.01, "neighbours_A": {"W": [2.36, 2.47, 2.61, 2.63, 2.64, 2.74, 2.86]}, "next_atom_beyond_those_A": 3.06, "Voronoi_volume_A3": 15.6, "from_the_nearest_W_site_A": 1.37}, "Al_to_that_A": 3.96, "host_atoms_well_off_their_sites": 2, "over_the_lowest_form_eV": {"r²SCAN": 1.91}}, {"form": "H", "Al": {"height_A": 1.42, "neighbours_A": {"W": [2.52, 2.63, 2.71, 2.71, 2.73, 2.78, 2.79, 2.96, 2.96, 3.02, 3.02]}, "next_atom_beyond_those_A": 3.52, "Voronoi_volume_A3": 15.8, "from_the_nearest_W_site_A": 0.38, "Bader_charge_e": 1.44}, "W_atom_farthest_off_a_site": {"height_A": 1.04, "neighbours_A": {"W": [2.34, 2.46, 2.61, 2.61, 2.64, 2.77, 2.83]}, "next_atom_beyond_those_A": 3.06, "Voronoi_volume_A3": 15.5, "from_the_nearest_W_site_A": 1.4}, "Al_to_that_A": 3.95, "host_atoms_well_off_their_sites": 2, "over_the_lowest_form_eV": {"r²SCAN": 1.96}}], "lowest_form_over_the_lowest_state_of_Al_here_eV": {"r²SCAN": 1.34, "PBEsol": 1.27, "RPBE": 1.15}, "main_hops": [{"hop": 1, "between_forms": ["A", "E"], "atoms_that_move_A": [["Al", 2.11], ["W", 1.37]], "Al_at_the_top": {"height_A": 0.97, "neighbours_A": {"W": [2.32, 2.37, 2.59, 2.62, 2.72, 2.79, 2.87]}, "next_atom_beyond_those_A": 3.01, "Voronoi_volume_A3": 15.5, "Bader_charge_e": 1.77}, "top_over_its_two_ends_eV": {"r²SCAN": [1.23, 0.27]}, "top_over_the_lowest_form_eV": {"r²SCAN": 1.23}}, {"hop": 2, "between_forms": ["D", "G"], "atoms_that_move_A": [["W", 2.08], ["Al", 1.91], ["W", 1.02]], "Al_at_the_top": {"height_A": 1.33, "neighbours_A": {"W": [2.5, 2.65, 2.69, 2.72, 2.75, 2.76, 2.8, 2.89, 3.08, 3.14, 3.15]}, "next_atom_beyond_those_A": 3.63, "Voronoi_volume_A3": 16.1, "Bader_charge_e": 1.4}, "top": "Its higher end, as no barrier was found between the two.", "top_over_its_two_ends_eV": {"r²SCAN": [1.82, 0.0]}, "top_over_the_lowest_form_eV": {"r²SCAN": 1.91}}, {"hop": 3, "between_forms": ["H", "F"], "atoms_that_move_A": [["W", 1.67], ["W", 1.62], ["W", 0.84]], "W_at_the_top": {"height_A": 1.06, "neighbours_A": {"W": [2.48, 2.59, 2.74, 2.74, 2.85, 2.85, 3.06, 3.06, 3.21, 3.27], "Al": [2.75]}, "next_atom_beyond_those_A": 3.67, "Voronoi_volume_A3": 16.7, "Bader_charge_e": -0.37}, "top_over_its_two_ends_eV": {"r²SCAN": [0.74, 1.54]}, "top_over_the_lowest_form_eV": {"r²SCAN": 2.7}}], "lowest_route_along_[1-10]": {"hops_in_a_repeat": 4, "repeat_A": {"[1-10]": 4.48, "[22-1]": 0.0}, "highest_hop": 1, "migration_barrier_eV": {"r²SCAN": 1.23, "PBEsol": 1.21, "RPBE": 1.22}}, "lowest_route_along_[22-1]": {"hops_in_a_repeat": 9, "repeat_A": {"[1-10]": 2.24, "[22-1]": 4.75}, "highest_hop": 3, "migration_barrier_eV": {"r²SCAN": 2.7, "PBEsol": 2.6, "RPBE": 2.61}}}], "result": {"in the perfect crystal": {"carried_in_r²SCAN_by": "Al in place of W, with one W vacancy", "activation_energy_eV": {"r²SCAN": 5.51, "PBEsol": 5.21, "RPBE": 4.92}}, "along [1-10]": {"carried_in_r²SCAN_by": "Al as an interstitial, or on a site beside an interstitial W atom", "activation_energy_eV": {"r²SCAN": 2.56, "PBEsol": 2.48, "RPBE": 2.37}}, "along [22-1]": {"carried_in_r²SCAN_by": "Al as an interstitial, or on a site beside an interstitial W atom", "activation_energy_eV": {"r²SCAN": 4.04, "PBEsol": 3.87, "RPBE": 3.76}}, "segregation_energy_eV_negative_if_bound": {"r²SCAN": -0.74, "PBEsol": -0.63, "RPBE": -0.61}, "easiest_top_over_the_lowest_state_in_the_perfect_crystal_eV": {"r²SCAN": 1.83, "PBEsol": 1.85, "RPBE": 1.76}, "easiest_direction_less_the_perfect_crystal_eV": {"r²SCAN": -2.94, "PBEsol": -2.73, "RPBE": -2.55}, "agreement": "The methods agree on the sign. In r²SCAN, PBEsol and RPBE the activation energy is lower along the boundary. They span 0.39 eV, or 13% of the largest.", "with_the_segregation_energy_counted": {"about": "That difference plus the segregation energy is the change in the activation energy of the flux of Al, while it's dilute and in equilibrium with the perfect crystal. A strongly bound one soon fills its sites, and then gains less.", "easiest_direction_less_the_perfect_crystal_eV": {"r²SCAN": -3.68, "PBEsol": -3.36, "RPBE": -3.16}, "agreement": "The methods agree on the sign. In r²SCAN, PBEsol and RPBE that flux has a lower activation energy along the boundary. They span 0.52 eV, or 14% of the largest."}, "log10_rates": {"about": "The common logarithm of (kT/h) exp(−E/kT), per second, with that activation energy as E. The prefactor is assumed, and entropies and correlation are left out, so it may be off by a few powers of ten.", "at_100_C": {"easiest direction": {"r²SCAN": -21.7, "PBEsol": -20.6, "RPBE": -19.1, "spread": 2.6}, "perfect crystal": {"r²SCAN": -61.5, "PBEsol": -57.5, "RPBE": -53.6, "spread": 7.9}}, "at_400_C": {"easiest direction": {"r²SCAN": -6.0, "PBEsol": -5.4, "RPBE": -4.6, "spread": 1.4}, "perfect crystal": {"r²SCAN": -28.1, "PBEsol": -25.9, "RPBE": -23.7, "spread": 4.4}}}}, "structures": {"of": "Al as an interstitial, or on a site beside an interstitial W atom, at the boundary, relaxed in r²SCAN", "cell_A": [[8.9633, 0.0, 0.0], [0.0, 9.507, 0.0], [0.0, 0.0, 26.0919]], "boundary_at_z_A": 13.05, "symbols": "W W W W W W W W W W W W W W W W W W W W W W W W W W W W W W W W W W W W W W W W W W W W W W W W W W W W W W W W W W W W W W W W W W W W W W W W W W W W W W W W W W W W W W W W W W W W W W W W W W W W W W W W W W W W W W W W W W W W W W W W W W W W W W W W W W W W W W W W Al", "lowest_form_A": [[-1.12, 2.42, 0.05], [1.12, 4.51, 0.35], [1.12, 1.89, 1.45], [1.12, 1.8, 24.79], [3.36, 2.42, 0.05], [5.6, 4.51, 0.35], [5.6, 1.89, 1.45], [5.6, 1.8, 24.79], [1.12, 7.17, 0.05], [3.36, 9.26, 0.35], [3.36, 6.64, 1.45], [3.36, 6.55, 24.79], [5.6, 7.17, 0.05], [7.84, 9.26, 0.35], [7.84, 6.64, 1.45], [7.84, 6.55, 24.79], [-1.12, 4.04, 2.11], [3.36, 1.34, 2.85], [1.12, 3.48, 3.59], [1.12, 0.82, 4.35], [-1.12, 2.94, 5.07], [3.36, 0.3, 5.82], [1.12, 2.41, 6.56], [-1.12, 4.52, 7.31], [3.37, 1.88, 8.04], [1.12, 3.98, 8.77], [1.12, 1.32, 9.51], [-1.12, 3.47, 10.33], [3.37, 0.75, 10.99], [1.19, 2.78, 11.64], [3.38, 2.3, 13.09], [1.12, 0.24, 13.45], [1.18, 2.79, 14.59], [3.37, 0.72, 15.21], [-1.11, 3.44, 15.92], [1.12, 1.26, 16.71], [1.12, 3.93, 17.48], [3.37, 1.81, 18.18], [-1.12, 4.46, 18.92], [1.12, 2.34, 19.68], [3.36, 0.23, 20.42], [-1.12, 2.86, 21.15], [1.12, 0.74, 21.89], [1.12, 3.4, 22.65], [3.36, 1.27, 23.41], [-1.12, 3.98, 24.08], [3.36, 4.04, 2.11], [7.84, 1.34, 2.85], [5.6, 3.48, 3.59], [5.6, 0.82, 4.35], [3.36, 2.94, 5.07], [7.84, 0.3, 5.82], [5.6, 2.41, 6.57], [3.36, 4.52, 7.3], [7.84, 1.89, 8.06], [5.6, 4.0, 8.78], [5.61, 1.33, 9.54], [3.38, 3.46, 10.28], [7.83, 0.78, 11.03], [5.59, 2.91, 11.71], [7.88, 2.41, 13.1], [5.62, 0.32, 13.44], [5.6, 2.87, 14.53], [7.84, 0.72, 15.17], [3.38, 3.41, 15.96], [5.61, 1.28, 16.69], [5.61, 3.93, 17.46], [7.85, 1.82, 18.16], [3.36, 4.45, 18.93], [5.61, 2.34, 19.67], [7.84, 0.23, 20.42], [3.36, 2.86, 21.16], [5.6, 0.74, 21.89], [5.6, 3.4, 22.65], [7.84, 1.27, 23.41], [3.36, 3.98, 24.08], [1.12, 8.8, 2.1], [5.6, 6.1, 2.85], [3.36, 8.23, 3.58], [3.36, 5.57, 4.35], [1.12, 7.69, 5.06], [5.6, 5.05, 5.82], [3.36, 7.17, 6.56], [1.11, 9.27, 7.3], [5.6, 6.65, 8.03], [3.35, 8.76, 8.78], [3.35, 6.11, 9.52], [1.1, 8.24, 10.31], [5.52, 5.56, 10.94], [3.31, 7.71, 11.71], [5.55, 7.18, 13.11], [3.38, 4.95, 13.45], [3.32, 7.65, 14.51], [5.54, 5.52, 15.27], [1.11, 8.18, 15.95], [3.36, 6.05, 16.72], [3.36, 8.7, 17.45], [5.6, 6.58, 18.2], [1.12, 9.21, 18.93], [3.36, 7.1, 19.68], [5.6, 4.99, 20.42], [1.12, 7.62, 21.16], [3.36, 5.49, 21.89], [3.36, 8.16, 22.66], [5.6, 6.02, 23.41], [1.12, 8.73, 24.09], [5.6, 8.8, 2.1], [10.08, 6.1, 2.85], [7.84, 8.23, 3.59], [7.84, 5.57, 4.35], [5.6, 7.69, 5.07], [10.08, 5.05, 5.82], [7.84, 7.16, 6.57], [5.6, 9.27, 7.32], [10.07, 6.64, 8.02], [7.84, 8.76, 8.79], [7.83, 6.1, 9.56], [5.58, 8.24, 10.32], [10.14, 5.56, 10.87], [7.82, 7.71, 11.72], [10.06, 7.12, 13.11], [6.94, 5.01, 13.11], [7.82, 7.63, 14.52], [10.13, 5.52, 15.35], [5.6, 8.18, 15.94], [7.84, 6.04, 16.7], [7.84, 8.7, 17.45], [10.08, 6.58, 18.21], [5.61, 9.21, 18.92], [7.84, 7.1, 19.68], [10.09, 4.99, 20.43], [5.6, 7.62, 21.16], [7.84, 5.5, 21.89], [7.84, 8.16, 22.66], [10.08, 6.02, 23.42], [5.6, 8.74, 24.09], [9.45, 4.65, 13.1]], "top_of_the_easiest_route_A": [[-1.12, 2.42, 0.05], [1.12, 4.51, 0.35], [1.12, 1.89, 1.45], [1.12, 1.8, 24.79], [3.36, 2.42, 0.05], [5.6, 4.51, 0.35], [5.6, 1.89, 1.45], [5.6, 1.8, 24.79], [1.12, 7.17, 0.05], [3.36, 9.26, 0.35], [3.36, 6.64, 1.45], [3.36, 6.55, 24.79], [5.6, 7.17, 0.05], [7.84, 9.26, 0.35], [7.84, 6.64, 1.45], [7.84, 6.55, 24.79], [-1.14, 4.04, 2.11], [3.34, 1.35, 2.85], [1.08, 3.48, 3.59], [1.07, 0.82, 4.35], [-1.18, 2.95, 5.07], [3.3, 0.31, 5.82], [1.05, 2.42, 6.57], [-1.2, 4.54, 7.31], [3.27, 1.9, 8.04], [1.02, 4.02, 8.78], [1.04, 1.37, 9.56], [-1.24, 3.46, 10.26], [3.26, 0.79, 11.0], [1.07, 2.98, 11.74], [3.35, 2.33, 13.09], [1.18, 0.18, 13.33], [1.24, 2.83, 14.57], [3.46, 0.72, 15.19], [-1.0, 3.35, 16.03], [1.23, 1.25, 16.69], [1.25, 3.91, 17.5], [3.46, 1.8, 18.18], [-1.03, 4.44, 18.94], [1.2, 2.32, 19.68], [3.43, 0.22, 20.42], [-1.06, 2.85, 21.16], [1.17, 0.73, 21.89], [1.16, 3.4, 22.66], [3.39, 1.26, 23.41], [-1.1, 3.98, 24.08], [3.34, 4.04, 2.1], [7.82, 1.35, 2.85], [5.56, 3.48, 3.58], [5.56, 0.82, 4.35], [3.3, 2.95, 5.07], [7.78, 0.31, 5.82], [5.53, 2.42, 6.56], [3.27, 4.53, 7.29], [7.77, 1.9, 8.04], [5.48, 4.0, 8.74], [5.51, 1.35, 9.52], [3.25, 3.49, 10.31], [7.78, 0.82, 11.02], [5.51, 2.86, 11.69], [7.9, 2.37, 13.12], [5.68, 0.32, 13.49], [5.7, 2.9, 14.49], [7.94, 0.69, 15.16], [3.5, 3.39, 15.95], [5.7, 1.26, 16.68], [5.7, 3.92, 17.45], [7.93, 1.79, 18.18], [3.46, 4.44, 18.93], [5.68, 2.33, 19.68], [7.91, 0.22, 20.42], [3.42, 2.85, 21.16], [5.65, 0.73, 21.89], [5.64, 3.4, 22.65], [7.87, 1.26, 23.41], [3.39, 3.98, 24.08], [1.1, 8.8, 2.11], [5.58, 6.1, 2.85], [3.32, 8.24, 3.58], [3.31, 5.58, 4.34], [1.06, 7.7, 5.07], [5.54, 5.07, 5.81], [3.28, 7.19, 6.55], [1.03, 9.29, 7.32], [5.5, 6.67, 8.03], [3.26, 8.79, 8.78], [3.18, 6.15, 9.48], [1.01, 8.26, 10.33], [5.26, 5.6, 10.84], [3.24, 7.71, 11.72], [5.56, 7.2, 13.08], [3.54, 4.97, 13.4], [3.41, 7.65, 14.5], [5.73, 5.49, 15.19], [1.22, 8.16, 15.95], [3.54, 6.04, 16.72], [3.46, 8.68, 17.44], [5.72, 6.56, 18.19], [1.2, 9.19, 18.93], [3.45, 7.09, 19.68], [5.68, 4.97, 20.42], [1.18, 7.61, 21.16], [3.42, 5.48, 21.89], [3.4, 8.15, 22.66], [5.63, 6.01, 23.42], [1.14, 8.73, 24.09], [5.58, 8.8, 2.1], [10.06, 6.1, 2.85], [7.8, 8.24, 3.59], [7.79, 5.58, 4.34], [5.54, 7.7, 5.06], [10.01, 5.07, 5.82], [7.76, 7.18, 6.56], [5.52, 9.29, 7.31], [9.97, 6.66, 8.04], [7.75, 8.78, 8.8], [7.71, 6.13, 9.55], [5.49, 8.29, 10.32], [9.96, 5.55, 10.97], [7.76, 7.76, 11.74], [10.07, 7.04, 13.12], [7.0, 5.06, 12.36], [7.91, 7.58, 14.52], [10.41, 5.52, 15.4], [5.7, 8.15, 15.92], [7.96, 6.0, 16.71], [7.94, 8.67, 17.44], [10.19, 6.57, 18.22], [5.69, 9.2, 18.92], [7.92, 7.08, 19.68], [10.16, 4.97, 20.43], [5.66, 7.61, 21.16], [7.9, 5.49, 21.89], [7.88, 8.15, 22.65], [10.11, 6.01, 23.42], [5.63, 8.73, 24.09], [8.61, 4.84, 14.02]]}, "run_times": ["search for forms and paths on the learned potential PET-MAD, 34 runs (127 to 137 atoms): 2 to 3,370 s each on 8 vCPUs (AMD EPYC, AMD EPYC 9755, Intel Xeon).", "search for forms and paths on the learned potential PET-MAD, 5 runs (135 to 137 atoms): 30 to 3,202 s each on 16 vCPUs (AMD EPYC, AMD EPYC 9755, Intel Xeon).", "force constants on the learned potential PET-MAD, from which DFT's optimiser starts, 20 runs (135 to 137 atoms): 29 to 311 s each on 8 vCPUs (AMD EPYC, AMD EPYC 9755, Intel Xeon).", "r²SCAN relaxations of forms, paths and saddles in the DFT code, 35 runs (135 to 137 atoms): 9 to 182 s each on one H100.", "r²SCAN single point, with a search for lower electronic states, in the DFT code, 31 runs (127 to 137 atoms): 27 to 47 s each on one H100.", "PBEsol stresses of the perfect crystal, for its lattice, in the DFT code (1 atoms): 4 s on 16 vCPUs (AMD EPYC).", "PBEsol single point, with a search for lower electronic states, in the DFT code, 13 runs (127 to 137 atoms): 13 to 34 s each on one H100.", "RPBE stresses of the perfect crystal, for its lattice, in the DFT code (1 atoms): 5 s on 16 vCPUs (AMD EPYC).", "RPBE single point, with a search for lower electronic states, in the DFT code, 13 runs (127 to 137 atoms): 14 to 31 s each on one H100.", "r²SCAN single point, with a search for lower electronic states, in the DFT code (136 atoms): 35 s on one H200.", "PBEsol single point, with a search for lower electronic states, in the DFT code, 2 runs (128 to 136 atoms): 88 to 303 s each on 16 vCPUs (AMD EPYC).", "RPBE single point, with a search for lower electronic states, in the DFT code, 2 runs (128 to 136 atoms): 81 to 293 s each on 16 vCPUs (AMD EPYC).", "r²SCAN relaxations of forms, paths and saddles in the DFT code, 5 runs (127 to 128 atoms): 210 to 758 s each on 8 vCPUs (AMD EPYC 9755).", "r²SCAN single point, with a search for lower electronic states, in the DFT code (128 atoms): 241 s on 16 vCPUs (AMD EPYC)."]}